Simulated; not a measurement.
{"fragment": "AlH2Br", "formula": "AlH2Br", "face": "Mo(110)", "about": "Part of a network of reactions for the thermal atomic layer deposition of Mo on itself. The slab was cut from the crystal at rev-vdW-DF2's lattice (a = 3.149 Å), and is 6.7 Å thick, with its lowest 50% of atoms held. In rev-vdW-DF2's tests of this slab with Cl, CO and an adatom, a finer k-mesh than the energies' moved an energy of adsorption by up to 0.03 eV (1.5%), a wider cell (where the site was the same) by 0.02 eV (0.8%), and more held layers by 0.02 eV (0.9%), where the percentages are of those energies' mean size. ", "method": "Plane-wave PAW DFT. rev-vdW-DF2 made the structures and vibrations, from starts that learned potentials proposed, and r²SCAN+rVV10, optB88-vdW and RPBE are single points on those structures. optB88-vdW is close kin to rev-vdW-DF2, so their agreement shows little, and RPBE has no dispersion, so it binds large fragments too weakly. A star marks what is adsorbed. Each fragment is alone in its cell on a clean face, where a film that grows is crowded and rough. Energies are electronic, with no zero-point energy unless they say so. The slab is Mo64, with its lowest 32 atoms held, in a cell of 1.12 nm² by 25 Å, with a dipole correction. Its k-mesh is 2×2 shifted for structures and 3×3 for energies, which are extrapolated from a Gaussian smearing of 0.2 eV. Each energy had a search for lower electronic states. rev-vdW-DF2's also tested for a magnet, and the other methods have spin only where it found one. Free molecules and solids were relaxed in rev-vdW-DF2 too, in cells and meshes of their own, and each method has one cutoff for them and the slab. Atoms count as bonded within 1.22 times the sum of their covalent radii plus 0.1 Å, and hollows of different stacking aren't told apart. Wavenumbers are with the slab held still, so by the reduced mass the stretch of a bond to one of its atoms is too low, by up to about half where that atom is much the lighter.", "search": "The learned potential PET-MAD relaxed 40 starts, which were made by docking it at random sites. It then tried 16 changes to the lowest. Another learned potential relaxed 96 more starts. DFT relaxed 4 of the proposed structures.", "known_errors": ["Against 9 binding energies of H, O and small molecules on Ru, Rh and Ir, derived from measurements, the mean absolute error was 0.33 eV (29% of the mean size) in rev-vdW-DF2, 0.49 (43%) in r²SCAN+rVV10, 0.33 (29%) in optB88-vdW and 0.29 (25%) in RPBE. In rev-vdW-DF2, all of them were too strong. RPBE's error is mostly that of NH₃ and two alkanes, which it binds too weakly or not at all. In rev-vdW-DF2, 7 differences between them of over 0.2 eV (0.61 on average) were 25% off, and 100% had the right sign. So rev-vdW-DF2 missed our pass mark (0.2 eV and 25%, with differences under 50% off and 85% right in sign). Trends between faces are barely tested. No measured case had a halogen, a precursor or a large ligand, or was on Mo or a compound.", "In all 26 whole reactions that were checked against tabulated enthalpies (of metal halides, carbonyls and RuO₄), all four methods put the way from the gaseous precursor to the film too far uphill, by a mean 1.6 to 1.9 eV a molecule (47% to 57% of the mean size). Their spread doesn't show this error, and how it's shared among the steps is unknown.", "A random 75 early fragments were searched again, about three times as hard and from another seed. In rev-vdW-DF2 that found a state over 0.1 eV lower (3% of a mean formation energy) in 6 of them, by at most 0.8 eV. The larger ones among them had had about 50 to 65 starts on PET-MAD, where later ones have 112."], "first_starts_that_became_something_else_on_PET-MAD": {"Al* + Br* + 2 H*": 19, "AlH* + Br* + H*": 6, "AlH2* + Br*": 5, "AlBr* + 2 H*": 3, "others": 1}, "adsorption_energy_eV": {"reaction": "AlH2Br(g) → AlH2Br*", "rev-vdW-DF2": -3.13, "r²SCAN+rVV10": -3.49, "optB88-vdW": -3.05, "RPBE": -2.59, "range": "0.90 eV, 29% of their mean size (0.44 eV without RPBE)", "signs": "agree"}, "formation_energy_eV": {"reaction": "Al(solid) + HBr(g) + 0.5 H2(g) → AlH2Br*", "rev-vdW-DF2": -3.3, "r²SCAN+rVV10": -3.59, "optB88-vdW": -3.42, "RPBE": -2.8, "range": "0.79 eV, 24% of their mean size (0.29 eV without RPBE)", "signs": "agree"}, "desorption": {"about": "Whole, by detailed balance with an ideal gas, assuming that every collision sticks with no barrier, on 15 sites a nm². It may react sooner. The adsorbate's atoms vibrate harmonically on a rigid slab, with imaginary modes and those under 50 cm⁻¹ raised to that, which understates the entropy of what is loosely bound.", "°C": [200, 300, 400], "rev-vdW-DF2_zero_point_change_on_adsorbing_eV": 0.04, "free_energy_of_adsorption_at_10_Pa_eV": {"rev-vdW-DF2": [-1.85, -1.59, -1.34], "r²SCAN+rVV10": [-2.21, -1.95, -1.7], "optB88-vdW": [-1.76, -1.51, -1.25], "RPBE": [-1.31, -1.05, -0.8]}, "log10_rate_constant_per_s": {"rev-vdW-DF2": [-15.8, -10.1, -6.2], "r²SCAN+rVV10": [-19.6, -13.3, -8.9], "optB88-vdW": [-14.9, -9.4, -5.6], "RPBE": [-10.1, -5.4, -2.2], "range": [9.5, 7.9, 6.7], "range_without_RPBE": [4.7, 3.9, 3.3]}}, "in_rev-vdW-DF2": {"bonded": "Al to 3 Mo; H to 1 Mo (×2)", "bonds_to_the_slab_Å": {"Al1–Mo(s)": [2.64, 2.66, 2.78], "H3–Mo(s)": [1.83], "H4–Mo(s)": [1.83]}, "own_bonds_Å": {"Al1–Br2": 2.27, "Al1–H3": 1.84, "Al1–H4": 1.8}, "bader_charge_e": -0.28, "bader_charges_e": {"Al1": 1.66, "Br2": -0.76, "H3": -0.58, "H4": -0.6}, "work_function_eV": {"clean": 4.84, "with_it": 5.25}, "d_band_centre_of_the_bonded_atoms_when_clean_eV": -0.21, "largest_move_of_a_slab_atom_Å": 0.09, "wavenumbers_cm-1": "28 33 116 149 181 301 448 466 882 1068 1444 1476", "poses_and_their_eV_above_it_on_the_structures_mesh": [["Al to 3 Mo; H to 1 Mo (×2)", 0.0], ["Al to 3 Mo; Br to 1 Mo; H to 1 Mo (×2)", 0.16]], "structure_Å": "Al1 0.00 0.00 2.11; Br2 -0.59 -0.17 4.29; H3 1.53 -0.99 1.87; H4 0.71 1.63 1.86; Mo(s) -1.48 -1.02 -0.01; Mo(s) 1.31 -1.06 0.06; Mo(s) 0.36 1.62 0.06"}, "doubts": ["Some of these results are doubtful; see the notes after them."], "notes_on_the_results": {"doubts": ["In DFT 2 of its 4 starts didn't stay whole, and the lowest of those became AlBr* + 2 H*, so this minimum may be a high and short-lived one, whose energy is no guide to how strongly the face binds it."]}, "run_times": ["a search for a fragment's poses with the learned potential PET-MAD (68 atoms): 282 s on 16 vCPUs (Intel Xeon).", "relaxations with a learned potential, and not DFT (68 atoms): 9 s on one shared H100.", "rev-vdW-DF2 relaxation of a slab, 5 runs (64 to 68 atoms): 29 to 359 s each on 16 vCPUs (AMD EPYC, Intel Xeon).", "rev-vdW-DF2 single point on a slab, with a search for lower electronic states, 3 runs (64 to 68 atoms): 20 to 327 s each on 16 vCPUs (AMD EPYC).", "r²SCAN+rVV10 single point on a slab, with a search for lower electronic states, 2 runs (64 to 68 atoms): 163 to 166 s each on 16 vCPUs (AMD EPYC).", "optB88-vdW single point on a slab, with a search for lower electronic states, 2 runs (64 to 68 atoms): 41 to 47 s each on 16 vCPUs (AMD EPYC).", "RPBE single point on a slab, with a search for lower electronic states, 2 runs (64 to 68 atoms): 45 to 54 s each on 16 vCPUs (AMD EPYC).", "rev-vdW-DF2 force constants of an adsorbate by finite differences in the DFT code (68 atoms): 837 s on 16 vCPUs (Intel Xeon)."]}